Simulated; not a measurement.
{"formula": "LiNb3O8", "space_group": "Cmcm", "property": "large polarons", "method": {"name": "r²SCAN, by Fröhlich's model and Feynman's solution of it, from the band masses, the Born charges and the vibrations at Γ", "program": "dft", "known_error": "In our tests on six simple semiconductors and halides, the electrons' coupling lay within 20% of the value that follows from measurements in five (listed by Devreese, arXiv:cond-mat/0004497) and was half of it in CuCl (whose measured phonon we took from memory), and holes, edges of d or f bands and compounds of Pb, Bi or Po weren't tested."}, "notes": ["Masses are in electron masses, at the polar phonons' energy from each band edge, and α is the Fröhlich coupling. The model leaves out short-range forces, which can trap a carrier whatever its α.", "Here k is in the reciprocal vectors of the cell that is given.", "The remaining notes are on the crystal's structure and ground state.", "In a wide-gap oxide of Ti, V, Nb, Ta, Mo or W, the gap in r²SCAN is typically 0 to 15% below the measured edge of absorption, by our tests."], "structure": {"cell": {"a": 3.804, "b": 20.675, "c": 8.832}, "sites": [["Li", "4c", 0, 0.0139, 0.25], ["Nb", "4c", 0, 0.2596, 0.25], ["Nb", "8f", 0, 0.1274, 0.5562], ["O", "4c", 0, 0.788, 0.25], ["O", "4c", 0, 0.9208, 0.25], ["O", "8f", 0, 0.0645, 0.0746], ["O", "8f", 0, 0.2039, 0.0919], ["O", "8f", 0, 0.3469, 0.0909]], "relaxed_in": "r²SCAN", "starting_structure": "a guess, made by putting other elements into another crystal's structure, and relaxing or resizing it with learned potentials"}, "values": {"electron_frohlich_coupling": 3.11, "electron_polaron_binding_meV": 255, "electron_polaron_mass_m_e": 3.0, "hole_frohlich_coupling": null, "hole_polaron_binding_meV": null, "hole_polaron_mass_m_e": null, "mean_longitudinal_polar_phonon_meV": 79}, "ground_state": {"method": "r²SCAN", "program": "dft", "energy_above_hull_meV_per_atom": 36, "magnetic_order": "none"}, "notes_on_the_results": {"notes": ["ε∞ is 3.88 and ε₀ is 15.9, and 1/ε∞ − 1/ε₀, as a mean over directions, is 0.191. The longitudinal polar modes that screen most lie between 38 and 124 meV. One mean stands for them only roughly.", "Electrons, at Γ: the conductivity mass is 1.1, and α uses ⟨√m⟩² = 1.5. Summed over the polar modes, α is 3.11, and with a mean phonon of 78 meV the length √(ħ/2mω) is 5.7 Å. That is only a few atomic spacings, so the model's values are rough, and the carrier may well trap itself and hop. The polaron is bound by 255 meV, and its mass is 3.0. With the band's anisotropy, the coupling adds to the polaron's mass, to first order, as α = 4.28 would in a round band. By direction and band, the masses run from about 0.60 to 27 or more, so one mass stands for them only roughly.", "Holes, at the zone-boundary point k = (0.5, 0.5, 0.5): by our interpolation, one of their bands is flat, or curves the other way, in some direction, so no mass is given, and the model isn't applied.", "Each band within 0.12 eV of an edge is calculated out to 0.4 Å⁻¹ from it, and interpolated smoothly between the calculated directions. The conductivity mass is from the carriers' mean squared speed in those bands, by Boltzmann's weights. Their kT is set to two fifths of the phonons' energy, so that a parabolic band's current would be carried at that energy.", "For the coupling and the range of masses, a band is taken as a parabola in each direction, which understates α and the polaron's mass where it flattens further out. Where it doesn't reach the phonons' energy, the parabola is fitted where it comes nearest to that, and is rough. In the coupling, a split-off band counts by its Boltzmann factor at 300 K, or is left out if it's over 0.04 eV away and flat in some direction. A polaron's mass is the conductivity mass times the factor that Feynman's whole solution gives for the ellipsoid that best fits its band.", "The remaining notes are on the crystal's structure and ground state.", "The crystal lies 36 meV per atom above another structure of this formula, a measured one (COD 9015591) in space group P2_1/c."]}, "run_times": {"this_property": ["r²SCAN DFPT Γ-point phonons, permittivity and Born charges with their ground state (24 atoms, 36 k-points, further k-points of its own for the field's response): 49 s on 16 vCPUs (AMD EPYC).", "r²SCAN single point with band energies, 2 runs (24 atoms, 36 k-points): 12 s (bands at 91 k-points) and 14 s (bands at 56 k-points) on 16 vCPUs (AMD EPYC).", "r²SCAN single point with band energies, 2 runs (24 atoms, 36 k-points, bands at 4 k-points): 13 s each on 4 vCPUs.", "Together these used 22 vCPU-minutes."]}}